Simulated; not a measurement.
{"formula": "CaMoF6", "space_group": "R-3", "property": "refractive index and optical absorption", "method": {"name": "r²SCAN+U by independent particles, moved to HSE06's gap, without excitons, local fields, phonons or spin–orbit coupling", "program": "dft", "known_error": "We have no test on magnets, and in our tests on 54 other crystals with direct gaps over 1.2 eV, it missed the refractive index measured below the gap by 3% on average."}, "notes": ["Those differ slightly, which adds to the error of any difference between the runs, and can by itself fail a check.", "In a magnet one shift for all transitions is crude, and those within an ion's own shell, which colour many such crystals, are missing.", "The onsets share the error of HSE06's gap. In our one test on a magnet of a 4d or 5d metal HSE06's gap was about 2 eV wider than the measured one, and in 44 magnetic insulators of 3d metals it missed by 0.7 eV on average.", "Coordinates of k are in the reciprocal axes of the conventional cell.", "The remaining notes are on the crystal's structure and ground state.", "The gap in r²SCAN+U may be too narrow, but a U on Mo or W can also open a gap in a crystal that is really a metal.", "r²SCAN+U can choose the wrong magnetic order, or give one to a crystal that really has none."], "caution": "Some of these results are doubtful; see the notes after them.", "structure": {"cell": {"a": 5.478, "c": 15.049}, "sites": [["Ca", "3a", 0, 0, 0], ["Mo", "3b", 0, 0, 0.5], ["F", "18f", 0.0274, 0.4022, 0.2448]], "relaxed_in": "r²SCAN+U (U = 2.7 eV on Mo)", "starting_structure": "a calculated one from the Materials Project"}, "values": {"refractive_index_at_long_wavelengths": 1.51, "electronic_permittivity": 2.27, "refractive_index_at_589_nm": 1.53, "refractive_index_at_589_nm_by_polarisation": {"across c": 1.52, "along c": 1.54}, "birefringence_at_long_wavelengths": 0.013, "birefringence_at_589_nm": 0.018, "abbe_number": null, "onset_of_direct_absorption_at_1_per_μm_eV": 2.4, "onset_above_band_gap_eV": 0.13, "onset_of_direct_absorption_at_10_per_μm_eV": 5.77, "direct_absorption_at_589_nm_per_μm": 0, "efficiency_of_an_ideal_solar_cell_0.5_μm_thick_by_direct_absorption_percent": 1.9}, "ground_state": {"method": "r²SCAN+U", "program": "dft", "energy_above_hull_meV_per_atom": 0, "magnetic_order": "ferromagnetic", "kind_of_order_is_decided_in_this_method": false}, "notes_on_the_results": {"notes": ["Every transition is moved up by 0.35 eV, which makes the least direct gap 2.37 eV, as in HSE06. The band gap in HSE06 is 2.27 eV, and without phonons nothing is absorbed between the two.", "The transition across r²SCAN+U's least direct gap, at a point near k = (0.11, 0.08, 1.11), is forbidden or nearly so: its Kane energy 2|p|²/m is under 0.01 eV. No transition at that point up to 3.0 eV higher has a mean Kane energy of 1 eV.", "Some polarisation reaches 1 per μm at 2.38 eV, but from 2.49 to 5.54 eV none does, and only at 5.57 eV do they all. By axis, it is first reached at 5.55 eV across c and 2.38 eV along c. In between, the strongest absorption falls back to 0.00 per μm, at 2.65 eV.", "Up to 9 eV, the mean ε₂, smoothed, has peaks of 1.6 at 5.9 eV, 1.3 at 7.0 eV and 2.1 at 8.1 eV.", "The mean index doesn't rise from 656 nm to 486, where it is 1.52 and 1.51, so it has no Abbe number.", "Sunlight (AM1.5G) offers 9.4 mA/cm² above the band gap of 2.27 eV, of which a film 500 nm thick on a mirror, with no reflection at its front, absorbs 1.1 by direct transitions. With only the radiative loss of a perfect absorber with that gap, a film's efficiency would be 1.9%.", "A weaker band lies below the main absorption, and the onset at 1 per μm may be either's.", "The remaining notes are on the crystal's structure and ground state.", "The magnetic order is undecided, since the lowest states are too close to rank with confidence.", "The gap depends on the order: in r²SCAN+U and on the same k-points, another state, with opposed spins and no net moment, has a gap that is 0.09 eV wider."]}, "run_times": {"this_property": ["HSE06 single point with band energies (8 atoms, 4×4×4 k-mesh, bands at 1 k-point, spin-polarised): 21 s on 16 vCPUs (AMD EPYC).", "PBEsol+U single point, 2 runs (8 atoms, 25 k-points, spin-polarised): 4 to 6 s each on 4 vCPUs (AMD EPYC).", "PBEsol+U search for the lowest filling of the orbitals (8 atoms, 25 k-points, spin-polarised, light settings): 12 s on 4 vCPUs (AMD EPYC).", "HSE06 single point with band energies (8 atoms, 4×4×4 k-mesh, bands at 1 k-point, spin-polarised): 41 s on 16 vCPUs (AMD EPYC).", "r²SCAN+U single point with independent-particle optics, 2 runs (8 atoms, 400 k-points, spin-polarised): 42 s (1 k-point for the optics, 23 empty bands) and 5.2 min (38 empty bands) on 4 vCPUs (AMD EPYC).", "Together these used 42 vCPU-minutes."]}}